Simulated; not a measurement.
{"formula": "La8InAl7O24", "space_group": "Pm-3m", "property": "Bader charges", "method": {"name": "r²SCAN, with Bader's analysis of the density", "program": "our DFT code", "known_error": "In our tests on over 100 crystals, our DFT code's and VASP's mean charges of an element differed by 0.01 e in the median, and by about 0.3 e at most, in perchlorates, where our DFT code's match a calculation with all the electrons."}, "notes": ["Sites are numbered by element in the order of the structure's list, and are given only where an element's atoms differ by 0.05 e or more.", "A Bader charge is not an oxidation state: in a salt it's usually smaller, and in an alloy it also counts how the atoms share the space.", "Our own script averages the atoms' charges, and gives any maximum of the density on a bond between two like atoms of a non-metal or metalloid to those atoms.", "The remaining notes are on the crystal's structure and ground state.", "The gap in r²SCAN is typically 20 to 30% too narrow, by our tests."], "values": {"mean_charges_e": {"La": 2.16, "In": 2.01, "Al": 2.59, "O": -1.56}, "charges_of_unlike_sites_e": {"O1": -1.5, "O2": -1.58, "O3": -1.58}, "mean_basin_volumes_Å3": {"La": 17.1, "In": 9.3, "Al": 3.1, "O": 11.8}}, "structure": {"cell": {"a": 7.663}, "sites": [["La", "8g", 0.2528, 0.2528, 0.2528], ["In", "1a", 0, 0, 0], ["Al", "1b", 0.5, 0.5, 0.5], ["Al", "3c", 0, 0.5, 0.5], ["Al", "3d", 0.5, 0, 0], ["O", "6e", 0.2667, 0, 0], ["O", "6f", 0.2517, 0.5, 0.5], ["O", "12h", 0.2527, 0.5, 0]], "relaxed_in": "r²SCAN", "starting_structure": "a calculated one from the Materials Project"}, "ground_state": {"method": "r²SCAN", "program": "our DFT code", "energy_above_hull_meV_per_atom": 47, "magnetic_order": "none"}, "run_times": {"this_property": ["Our DFT code, r²SCAN single point with Bader charges (40 atoms, 5×5×5 k-mesh): 15 s on 16 vCPUs (AMD EPYC)."]}}